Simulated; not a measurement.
{"formula": "Sr(VO)2(PO4)2", "space_group": "Fdd2", "property": "Bader charges", "method": {"name": "r²SCAN+U (U = 1 eV on V), with Bader's analysis of the density", "program": "our DFT code", "known_error": "In our tests on over 100 crystals, our DFT code's and VASP's mean charges of an element differed by 0.01 e in the median, and by about 0.3 e at most, in perchlorates, where our DFT code's match a calculation with all the electrons."}, "notes": ["Sites are numbered by element in the order of the structure's list, and are given only where an element's atoms differ by 0.05 e or more.", "A Bader charge is not an oxidation state: in a salt it's usually smaller, and in an alloy it also counts how the atoms share the space.", "Our own script averages the atoms' charges, and gives any maximum of the density on a bond between two like atoms of a non-metal or metalloid to those atoms.", "The remaining notes are on the crystal's structure and ground state.", "r²SCAN+U can choose the wrong magnetic order, or give one to a crystal that really has none.", "A U can give moments to a compound with one d electron that really has none, as it does the metal SrVO₃, and VO₂, whose ions really pair."], "caution": "The crystal's structure or ground state is in some doubt; see the notes after the results.", "values": {"mean_charges_e": {"Sr": 1.7, "V": 2.22, "P": 3.88, "O": -1.39}, "charges_of_unlike_sites_e": {"O1": -0.89, "O2": -1.53, "O3": -1.52, "O4": -1.51, "O5": -1.51}, "mean_basin_volumes_Å3": {"Sr": 16.2, "V": 7.3, "P": 2.7, "O": 13.6}}, "structure": {"cell": {"a": 11.893, "b": 15.986, "c": 7.257}, "sites": [["Sr", "8a", 0, 0, 0], ["V", "16b", 0.1108, 0.1185, 0.6051], ["P", "16b", 0.0002, 0.2094, 0.9948], ["O", "16b", 0.002, 0.0841, 0.4932], ["O", "16b", 0.0103, 0.1511, 0.8272], ["O", "16b", 0.0132, 0.3469, 0.6657], ["O", "16b", 0.103, 0.2324, 0.4849], ["O", "16b", 0.1056, 0.2654, 0.0053]], "relaxed_in": "r²SCAN+U (U = 1 eV on V)", "starting_structure": "a measured one from the Crystallography Open Database"}, "ground_state": {"method": "r²SCAN+U", "program": "our DFT code", "energy_above_hull_meV_per_atom": 0, "magnetic_order": "ferromagnetic", "kind_of_order_is_decided_in_this_method": false}, "notes_on_the_results": {"notes": ["The remaining notes are on the crystal's structure and ground state.", "The magnetic order is undecided, since the lowest states are too close to rank with confidence.", "The gap depends on the order: in r²SCAN+U and on the same k-points, another state, with opposed spins and no net moment, has a gap that is 0.12 eV wider."]}, "run_times": {"this_property": ["Our DFT code, r²SCAN+U single point with Bader charges (30 atoms, 135 k-points, spin-polarised): 66 s on 16 vCPUs (AMD EPYC)."]}}